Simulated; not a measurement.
{"formula": "C14H8Cl4K2O5", "space_group": "C2/c", "property": "relaxed structure and formation energy", "method": {"name": "r²SCAN+rVV10", "program": "dft", "known_error": "On molecular and organic crystals with hydrogen in our tests, none with a Hubbard U, it put 14 formation energies 0.1 eV per atom below their measured enthalpies, and made volumes 5% too small, on average. Its competing phases and elements may have used any of our builds. Put on one zero, their energies agreed within 0.13 meV per atom in nine of ten, but about one magnetic run in fifty ended in another state."}, "notes": ["The hull is built from a list of measured and predicted phases of these elements, in the same method. Most of those were relaxed by a learned potential and then loosely by DFT, which in a few left the potential's cell as it was.", "The formation energy leaves out zero-point energy, which matters with so much hydrogen.", "An organic compound can lie far above the hull and still keep, since its bonds change only over high barriers.", "The groups are judged by their atoms' distances, and leave out bonds to metals.", "A label such as H1 counts that element's sites, in the structure's order.", "The formation energy is relative to bcc K, H₂ molecules, graphite, O₂ molecules and Cl₂ molecules.", "Our list of phases has no other structure of this formula, so none was compared.", "The gap in r²SCAN+rVV10 is typically 20 to 30% too narrow, by our tests."], "values": {"formation_energy_eV_per_atom": -0.543, "energy_above_hull_meV_per_atom": 253, "cohesive_energy_eV_per_atom": 5.03, "band_gap_eV": 3.82, "gap_is_direct": false, "least_direct_gap_eV": 3.92, "density_g_per_cm3": 1.9, "volume_Å3_per_atom": 12.63, "magnetic_order": "none", "covalent_groups_of_non_metals_per_formula_unit": {"H2O": 1, "C7H3Cl2O2": 2}, "dimensions_of_bonding": 2, "is_polar": false, "nearest_neighbours_Å": {"H–O": 0.99, "H–C": 1.08, "C–O": 1.26, "C–C": 1.38, "C–Cl": 1.73, "K–O": 2.71}, "neighbours": {"K": "7 O at 2.71 to 3.11 Å and 1 Cl at 3.23 Å", "H1": "1 O at 0.99 Å, facing 1 O at 1.69 Å (O–H···O 171°)", "H2, H3 and H4": "1 C at 1.08 Å", "C1": "2 O at 1.26 Å (125° apart) and 1 C at 1.51 Å", "C2": "3 C (2 at 1.40 and 1 at 1.51 Å)", "C3, C5 and C6": "1 H at 1.08 Å and 2 C at 1.38 to 1.40 Å (C–C–C 118 to 122°)", "C4 and C7": "2 C at 1.39 to 1.40 Å (121 to 122° apart) and 1 Cl at 1.73 to 1.74 Å", "O1": "2 H at 0.99 Å (106° apart) and 4 K (2 at 2.71 and 2 at 3.11 Å, the nearest two 98° apart)", "O2": "1 C at 1.26 Å and 3 K (1 at 2.71, 1 at 2.72 and 1 at 2.79 Å)", "O3": "1 C at 1.26 Å and 2 K at 2.76 and 3.10 Å", "Cl1": "1 C at 1.74 Å and 1 K at 3.23 Å", "Cl2": "1 C at 1.73 Å"}, "shortest_distances_of_other_pairs_Å": {"K–C": 3.27, "K–K": 3.99}, "lowest_mixture_of_other_formulas": [{"formula": "C", "share_of_atoms": 0.394}, {"formula": "(H3O)Cl", "space_group": "R3m", "share_of_atoms": 0.227, "formation_energy_eV_per_atom": -0.969, "structure_is_from": "the Materials Project"}, {"formula": "(H3O)Cl·2H2O", "space_group": "Cc", "share_of_atoms": 0.167, "formation_energy_eV_per_atom": -1.036, "structure_is_from": "the Materials Project"}, {"formula": "KCl", "space_group": "Fm-3m", "share_of_atoms": 0.121, "formation_energy_eV_per_atom": -2.288, "structure_is_from": "the Materials Project"}, {"formula": "CO2", "space_group": "Pa-3", "share_of_atoms": 0.091, "formation_energy_eV_per_atom": -1.384, "structure_is_from": "the Materials Project"}], "energy_above_that_mixture_meV_per_atom": 253}, "structure": {"cell": {"a": 31.511, "b": 4.124, "c": 12.873, "beta": 94.52}, "sites": [["K", "8f", 0.0325, 0.2235, 0.3938], ["H", "8f", 0.0219, 0.3519, 0.7247], ["H", "8f", 0.1129, 0.057, 0.7583], ["H", "8f", 0.187, 0.2615, 0.7707], ["H", "8f", 0.2066, 0.2095, 0.9809], ["C", "8f", 0.071, 0.2874, 0.1127], ["C", "8f", 0.1168, 0.1814, 0.1124], ["C", "8f", 0.1336, -0.0001, 0.6976], ["C", "8f", 0.1439, 0.2496, 0.0346], ["C", "8f", 0.175, 0.1142, 0.7053], ["C", "8f", 0.186, 0.1466, 0.0412], ["C", "8f", 0.2009, 0.0373, 0.6265], ["O", "4e", 0, 0.792, 0.25], ["O", "8f", 0.0475, 0.2779, 0.029], ["O", "8f", 0.0591, 0.3701, 0.2002], ["Cl", "8f", 0.1273, 0.4753, 0.9243], ["Cl", "8f", 0.2469, 0.3258, 0.3651]], "relaxed_in": "r²SCAN+rVV10", "before_relaxation": {"source": "a measured one from the Crystallography Open Database", "space_group": "C2/c", "cell": {"a": 31.52, "b": 4.341, "c": 12.785, "beta": 94.43}, "sites": [["K", "8f", 0.033, 0.226, 0.3951], ["H", "8f", 0.0185, 0.3081, 0.7293], ["H", "8f", 0.1141, 0.0521, 0.7498], ["H", "8f", 0.1834, 0.2438, 0.7604], ["H", "8f", 0.2048, 0.2101, 0.9926], ["C", "8f", 0.0704, 0.2864, 0.1108], ["C", "8f", 0.1163, 0.1826, 0.1131], ["C", "8f", 0.1322, 0.0016, 0.6963], ["C", "8f", 0.1444, 0.2545, 0.0371], ["C", "8f", 0.1736, 0.1139, 0.7039], ["C", "8f", 0.1861, 0.153, 0.0441], ["C", "8f", 0.2001, 0.0325, 0.6271], ["O", "4e", 0, 0.8018, 0.25], ["O", "8f", 0.0477, 0.2703, 0.0259], ["O", "8f", 0.0579, 0.3736, 0.1971], ["Cl", "8f", 0.1289, 0.4874, 0.9291], ["Cl", "8f", 0.2477, 0.3335, 0.3641]]}}, "measured": ["Measured at 200 K: a = 31.520 Å, b = 4.341 Å, c = 12.785 Å and β = 94.43° (Smith, Acta Crystallographica E, 2014; COD 2239130). The relaxed volume is 4.4% smaller. In the measured cell, the relaxed fractional coordinates put every atom but H within 0.10 Å of its measured place, and every H within 0.23 Å. A measured place of H is often rough, above all where it was found with X-rays, which hardly see H and put it too near the atom that it is bonded to."], "notes_on_the_results": {"notes": ["DFT reaches this structure both by itself and after a learned potential has taken the relaxation's first steps. No distortion of lower symmetry was looked for, except any that an order of spins or orbitals brings, so the crystal may be unstable against one.", "The strongest bonds, judged by their lengths, form layers, and the shortest contact between those is H–Cl at 2.75 Å. Between atoms other than H it is C–Cl at 3.45 Å.", "No moments survive from a start with parallel spins.", "The band gap is indirect, from the zone-boundary point k = (0.5, 0.5, 0) to Γ. The least direct gap lies at the zone-boundary point k = (1, 0, 0). Here k is in the reciprocal axes of the conventional cell."]}, "run_times": {"relaxation_and_ground_state": ["The learned potential PET-MAD, first guess at the structure, which DFT may not use (66 atoms): 42 s on 4 vCPUs (AMD EPYC).", "r²SCAN+rVV10 single point, 2 runs (66 atoms, 20 k-points, spin-polarised): 22 to 23 s each on 16 vCPUs (AMD EPYC).", "r²SCAN+rVV10 relaxation, 5 runs (66 atoms): from 15 s (20 k-points, 2 steps) to 56 s (20 k-points, 12 steps) on 16 vCPUs (AMD EPYC), summing to 2.5 min.", "r²SCAN+rVV10 single point with band energies, 2 runs (66 atoms, 20 k-points): 29 s (bands at 33 k-points) and 32 s (bands at 39 k-points) on 16 vCPUs (AMD EPYC).", "Together these used 72 vCPU-minutes."]}}